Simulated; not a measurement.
{"formula": "K2ZrS3", "space_group": "Cmcm", "property": "refractive index and optical absorption", "method": {"name": "r²SCAN+rVV10 by independent particles, moved to HSE06's gap, without excitons, local fields, phonons or spin–orbit coupling", "program": "dft", "known_error": "In our tests on 54 crystals with direct gaps over 1.2 eV, it missed the refractive index measured below the gap by 3% on average, while Abbe numbers were about a quarter too high, and absorption near the edge was often only half the measured."}, "notes": ["The onsets share the error of HSE06's gap. In our tests on 150 semiconductors to which it gave 1 to 4 eV, HSE06 missed the measured gap by 0.3 eV on average, and was up to about 1 eV too narrow in ionic ones.", "Coordinates of k are in the reciprocal axes of the conventional cell.", "The remaining notes are on the crystal's structure and ground state.", "The gap in r²SCAN+rVV10 is typically 20 to 30% too narrow, by our tests."], "values": {"refractive_index_at_long_wavelengths": 2.11, "electronic_permittivity": 4.47, "refractive_index_at_589_nm": 2.26, "refractive_index_at_589_nm_by_polarisation": {"along a": 2.14, "along b": 2.22, "along c": 2.41}, "birefringence_at_long_wavelengths": 0.145, "birefringence_at_589_nm": 0.271, "abbe_number": null, "onset_of_direct_absorption_at_1_per_μm_eV": 2.56, "onset_above_band_gap_eV": 0.08, "onset_of_direct_absorption_at_10_per_μm_eV": 2.9, "direct_absorption_at_589_nm_per_μm": 0, "efficiency_of_an_ideal_solar_cell_0.5_μm_thick_by_direct_absorption_percent": 11.2}, "structure": {"cell": {"a": 11.901, "b": 8.382, "c": 6.831}, "sites": [["K", "8g", 0.1623, 0.1657, 0.25], ["Zr", "4c", 0, 0.5896, 0.25], ["S", "4c", 0, 0.8681, 0.25], ["S", "8e", 0.3557, 0, 0]], "relaxed_in": "r²SCAN+rVV10", "starting_structure": "a calculated one from the Open Quantum Materials Database"}, "ground_state": {"method": "r²SCAN+rVV10", "program": "dft", "energy_above_hull_meV_per_atom": 24, "magnetic_order": "none"}, "notes_on_the_results": {"notes": ["Every transition is moved up by 0.57 eV, which makes the least direct gap 2.49 eV, as in HSE06. That is also its band gap.", "The transition across r²SCAN+rVV10's least direct gap, at the zone-boundary point k = (1, 0, 0), is weak: its Kane energy 2|p|²/m is 0.43 eV, as a mean over polarisations (0.00 along a, 0.00 along b and 1.3 along c). The first transition at that point whose mean Kane energy is 1 eV or more lies 0.52 eV higher.", "Some polarisation reaches 1 per μm at 2.50 eV, and at 4.02 eV all of them do, a spread of 1.52 eV. By axis, it is first reached at 3.13 eV along a, 4.02 eV along b and 2.50 eV along c.", "Up to 9 eV, the mean ε₂, smoothed by 0.1 eV, has peaks of 1.6 at 3.2 eV, 6.7 at 4.9 eV, 5.6 at 6.8 eV and 4.5 at 8.5 eV.", "The mean index rises by 0.2014 from 656 to 486 nm, for an Abbe number of 6.3, which doesn't count, since the crystal absorbs at or near those wavelengths.", "Sunlight (AM1.5G) offers 6.4 mA/cm² above the band gap of 2.49 eV, of which a film 500 nm thick on a mirror, with no reflection at its front, absorbs 5.6. With only the radiative loss of a perfect absorber with that gap, a film's efficiency would be 11.2%.", "The remaining notes are on the crystal's structure and ground state.", "The crystal lies 24 meV per atom above another structure of this formula, one built by analogy with a form of Na₂ZrS₃, in space group C2/m."]}, "run_times": {"this_property": ["HSE06 single point with band energies (12 atoms, 36 k-points, bands at 1 k-point): 20 s on 16 vCPUs (Intel Xeon).", "r²SCAN+rVV10 single point with independent-particle optics (12 atoms, 48 k-points, 24-point k-mesh for the optics, 119 bands, k·p interpolation between the k-points): 2.3 min on 4 vCPUs (Intel Xeon).", "r²SCAN+rVV10 single point with independent-particle optics (12 atoms, 48 k-points, 1 k-point for the optics, 33 empty bands): 41 s on 4 vCPUs (Intel Xeon).", "Together these used 17 vCPU-minutes."]}}